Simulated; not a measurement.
{"formula": "ScMn4Al8", "space_group": "I4/mmm", "property": "orbital make-up of the electronic states", "method": {"name": "r²SCAN, with Löwdin's projections of the states", "program": "our DFT code", "known_error": "In our tests on 61 crystals, our DFT code and VASP agreed within 0.05 eV on a centre and 1 point on a share nine times in ten, but another choice of orbitals often changes a share by 10 to 60% of itself, and typically moves a centre by 0.1 eV, or by 0.3 for an early metal's d and 0.7 for a metal's p."}, "notes": ["Our DFT code projects the states on free atoms' orbitals, made orthogonal by Löwdin's method, and our own script averages over energy, so counts and shares are approximate.", "A shell's centre is the mean energy of the middle 80% of its filled states, over all its element's atoms, and its marks are the means around their 10% and 90% points. Its count includes its share of the bonds, so a formally empty shell has one too.", "Energies are from the Fermi level, and states are counted down to −12 eV, or −17 for Sc 3d and Al 3p. A shell may have gaps between its marks, so its centre is a mean and needn't be a level. Weight in a distant band can pull a mark far out, and the centre too.", "Densities of states are of both spins, and are converged to about 5%, except beside narrow peaks and in dips. Those at the Fermi level are averaged over about 0.1 eV, so beside a steep edge they take in its tail.", "The rest of the states lies in shells that aren't named, such as most elements' outer s, or in no orbital, as between the atoms. Most metals' empty p shells aren't projected on, so their neighbours' counts and shares take in part of that weight.", "The d shell of Sc is wide enough to take in part of the neighbours' states, so its weight in the filled states and at the Fermi level can be too high.", "The remaining notes are on the crystal's structure and ground state.", "r²SCAN can give a metal moments that are too large, or that the real one lacks, and can choose the wrong order."], "caution": "The crystal's structure or ground state is in some doubt; see the notes after the results.", "structure": {"cell": {"a": 8.786, "c": 5.046}, "sites": [["Sc", "2a", 0, 0, 0], ["Mn", "8f", 0.25, 0.25, 0.25], ["Al", "8i", 0.3381, 0, 0], ["Al", "8j", 0.2813, 0.5, 0]], "relaxed_in": "r²SCAN", "starting_structure": "a measured one from the Crystallography Open Database"}, "values": {"filled_shells": {"Sc 3d": {"electrons_per_atom": 1.9, "centre_eV": -1.92, "lower_mark_eV": -5.2, "upper_mark_eV": -0.4}, "Mn 3d": {"electrons_per_atom": 5.9, "centre_eV": -2.35, "lower_mark_eV": -4.1, "upper_mark_eV": -0.6}, "Al 3p": {"electrons_per_atom": 2.3, "centre_eV": -3.7, "lower_mark_eV": -7.7, "upper_mark_eV": -1.0}}, "states_at_the_fermi_level_per_eV_per_atom": 0.28, "mean_states_per_eV_per_atom_in_ranges_from_the_fermi_level": {"−1.5 to 0 eV": 0.63, "−0.3 to 0 eV": 0.37, "0 to 0.3 eV": 0.26, "0 to 1.5 eV": 0.62}, "shares_at_the_fermi_level_percent": {"Mn 3d": 53, "Al 3p": 24, "Sc 3d": 10, "the rest": 13}, "states_at_the_fermi_level_per_eV_per_atom_of_its_element": {"Sc 3d": 0.34, "Mn 3d": 0.48, "Al 3p": 0.11}}, "ground_state": {"method": "r²SCAN", "program": "our DFT code", "energy_above_hull_meV_per_atom": 17, "magnetic_order": "antiferromagnetic"}, "notes_on_the_results": {"notes": ["Within 1.5 eV of the Fermi level the density of states, per eV and atom and averaged over about 0.1 eV, is highest (0.86) at −1.25 eV. It stays above half of that from −2.12 to −0.23 eV. Within 1.5 eV of the Fermi level it is lowest (0.25) at +0.10 eV.", "The remaining notes are on the crystal's structure and ground state.", "Against the structure on which the magnetic orders were first compared, the lowest one's relaxation strains the crystal by up to 2.7%."]}, "run_times": {"this_property": ["Our DFT code, r²SCAN single point with density of states (26 atoms, 112 k-points, 832-point k-mesh for the density of states, spin-polarised): 28 s on 16 vCPUs (AMD EPYC)."]}}